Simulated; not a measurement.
{"formula": "CaAu7In2Si2", "space_group": "C2/m", "property": "Bader charges", "method": {"name": "r²SCAN, with Bader's analysis of the density", "program": "our DFT code", "known_error": "In our tests on over 100 crystals, our DFT code's and VASP's mean charges of an element differed by 0.01 e in the median, and by about 0.3 e at most, in perchlorates, where our DFT code's match a calculation with all the electrons."}, "notes": ["Sites are numbered by element in the order of the structure's list, and are given only where an element's atoms differ by 0.05 e or more.", "A Bader charge is not an oxidation state: in a salt it's usually smaller, and in an alloy it also counts how the atoms share the space.", "Our own script averages the atoms' charges, and gives any maximum of the density on a bond between two like atoms of a non-metal or metalloid to those atoms.", "Electrons between the atoms, as in an electride, count as an atom's unless the density has a maximum there.", "The values leave out spin–orbit coupling."], "structure": {"cell": {"a": 6.723, "b": 7.018, "c": 11.064, "beta": 101.95}, "sites": [["Ca", "2a", 0, 0, 0], ["Au", "2b", 0, 0.5, 0], ["Au", "4i", 0.3693, 0, 0.5843], ["Au", "8j", 0.1053, 0.2955, 0.7974], ["In", "4i", 0.1387, 0, 0.3579], ["Si", "4i", 0.2763, 0, 0.7886]], "relaxed_in": "r²SCAN", "starting_structure": "a calculated one from the Alexandria database"}, "values": {"mean_charges_e": {"Ca": 1.51, "Au": -0.73, "In": 0.75, "Si": 1.03}, "charges_of_unlike_sites_e": {"Au1": -0.68, "Au2": -0.54, "Au3": -0.83}, "mean_basin_volumes_Å3": {"Ca": 14.4, "Au": 25.2, "In": 21.3, "Si": 11.1}}, "ground_state": {"method": "r²SCAN", "program": "our DFT code", "energy_above_hull_meV_per_atom": 95, "magnetic_order": "none"}, "run_times": {"this_property": ["Our DFT code, r²SCAN single point with Bader charges (12 atoms, 384 k-points): 11 s on 16 vCPUs (AMD EPYC)."]}}